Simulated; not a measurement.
{"film": "amorphous In–Ga–Zn oxide (In:Ga:Zn = 1:3:2)", "defect": "an oxygen vacancy", "method": "Plane-wave PAW DFT in VASP 6.6.1, with the potentials In_d, Ga_d_GW, Zn, O and H, at 450 eV, in a periodic amorphous cell of about 72 metal atoms, made self-consistent at the one k-point (¼, ¼, ¼). Each run begins with a rough one in PBEsol, which in a charged cell gives a BRMIX warning, as it starts from neutral atoms. Every run is a single point at a structure that r²SCAN relaxed in our DFT code, in a cell that a learned potential had quenched. A defect's structure is a minimum from a search about one site. It needn't be the lowest there, nor its charge the stable one. The cell has one defect for about 100 O, and a uniform background cancels any charge. Its O are matched to the perfect film's by the least movement, which also names any vacant site, and a distance from the defect is from the nearest of that site and its H. r²SCAN and LAK are meta-GGAs, and HSE06 is a screened hybrid. A shift is a core electron's binding energy, as XPS sees it, less its element's mean in the perfect cell. An initial-state shift has no hole, and is that of the depth of r²SCAN's 1s level, for the metals too. A shift with the hole comes from the cost in total energy of taking an electron from one atom's O 1s, In 3d, Ga 2p or Zn 2p shell and out of the cell, while the valence electrons relax, without spin, and the atoms and the other core electrons are held. That cost less the 1s level's depth is set against its mean over eight O, or two atoms of that metal, drawn at random from the perfect cell, and the difference is added to the initial-state shift. A defect's cell is aligned with the perfect one on the levels of the half of the atoms that lie furthest from the defect. The atoms described are any hydroxyl's O, the nearest metal to any H on metal and, where electrons are trapped, the nearby metal or pair of metals whose spheres gain most s electrons in r²SCAN. Beside an H, those must also match the metals that hold the electrons in our DFT code. If that leaves no O or no metal, the most changed one is added, which is that within 4 Å whose 1s level the defect moves most, up or down. In, Ga and Zn count as bonded to O within 2.65, 2.35 and 2.5 Å, and to H within 2.45, 2.2 and 2.25, and H to O within 1.3.", "film's_making": "The film is modelled by 8 cubic, periodic and stoichiometric cells of 168 atoms, with no surface and no hydrogen of their own. A learned potential cooled each from a melt, at 10 K/ps from 1,900 to 700 K, at no pressure. r²SCAN relaxed the cells to zero pressure, though a cube keeps a shear stress of about 1 GPa, and aged them: it put a vacancy (neutral, and +2) or a proton at each O, or a hydride beside each metal atom, relaxed, undid that and relaxed again, and kept any form that was over 0.04 eV lower with no O–O or metal–metal bond. A wider search can still find lower ones. A sputtered or ALD film isn't made so, and its structure may differ.", "known_errors": "An initial-state shift can have the wrong sign beside a defect: in our first 450 or so defects, r²SCAN's hole added 0.4 to 1.0 eV at a hydroxyl, and took 0.3 to 1.0 eV from a metal with trapped electrons, 0.2 ± 0.1 from a hydride's metal and 0.1 ± 0.2 from an O beside a vacancy. Beside a charged defect that was alone, with no free carriers, the shifts would be roughly 0.2 eV higher for each positive charge and lower for each negative one, which can be 100% of them, and that isn't added. The few drawn atoms leave the zero of the shifts with a hole unsure by about 0.04 eV, or 8% of a shift of 0.5 eV. In five defects' cells, a cutoff of 600 eV or four k-points moved r²SCAN's shifts by at most 0.01 eV, or 2% of their mean size. Between gases, such shifts were within about 5% of those of PySCF with all electrons, though each metal had only two or three gases. No larger cell was tried, and no second code has repeated a film.", "lab_check": "Against hydroxyls' measured O 1s shifts in eight crystalline hydroxides and oxyhydroxides, r²SCAN's were 14% (0.16 eV) off on average, mostly too small, which passes our bar of 25%. LAK's and HSE06's were 12% off. In amorphous InGaZnO₄, ZnGa₂O₄ and ZnAl₂O₄, seven separations of O 1s from a metal's line, less the same in that metal's own oxide, were 92% (0.23 eV) off in r²SCAN, which misses that bar, though the sources themselves scatter by 0.1 to 0.3 eV. The shifts of metal–metal bonds in GaSe and InSe had the right sign and were 33% too small, but are too few for a test. No shift at a vacancy or a hydride was checked.", "series": "XPS shifts: oxygen vacancies in amorphous In–Ga–Zn oxide (In:Ga:Zn = 1:3:2)", "cell": {"name": "cell 8, site 142", "atoms_with_no_defect": "In12 Ga36 Zn24 O96", "side_Å": 12.84, "film's_density_g/cm³": 5.48}, "charge": "0", "metals_about_the_vacant_site_in_the_perfect_film": "Ga3", "atoms_within_4_Å_of_the_defect_or_described_below,_by_their_numbers_in_this_cell,_xyz_in_Å": "the vacant site: 0.00 0.00 0.00; Ga 14: -0.56 -0.57 -1.39; O 96: 1.19 -1.01 -0.91; O 114: -1.51 -1.59 -0.02; O 103: -0.04 1.06 -2.20; Ga 42: 2.52 0.13 -0.07; O 115: -0.53 -0.20 2.47; Zn 68: -0.40 -2.02 1.57; Ga 33: -1.22 1.44 1.84; O 146: -1.24 2.38 0.24; O 91: 1.96 1.92 -0.27; O 90: 2.48 0.09 1.82; Ga 24: 1.53 2.01 -2.09; O 153: -1.84 -0.88 -2.64; O 119: 1.41 -2.63 1.59; O 105: 0.66 2.48 2.23; In 4: 0.60 3.58 0.34; Ga 16: 2.08 -2.07 -2.19; O 121: -3.08 0.76 1.88; Zn 50: -1.28 2.52 -2.57; Ga 13: 2.28 1.68 2.67; Ga 12: 2.63 -1.67 2.48", "atoms": [{"line": "O 1s of atom 114", "is": "the most changed O within 4 Å", "neighbours_(and_how_many_O_each_metal_has)": "Ga at 1.94 Å (4 O), Zn at 1.98 Å (4 O), Ga at 1.99 Å (6 O)", "from_the_defect_Å": 2.19, "in_the_perfect_film": "Ga at 1.83 Å (4 O), Zn at 1.97 Å (4 O), In at 2.20 Å (6 O)", "moved_from_there_Å": 0.69, "initial-state_shift_in_r²SCAN_eV": 0.18, "of_which_the_change_from_the_perfect_film_eV": 0.73, "shift_with_the_hole_eV": {"r²SCAN": -0.14, "LAK": -0.12, "HSE06": -0.14}}, {"line": "Ga 2p of atom 42", "is": "a metal with a share of the trapped electrons", "neighbours": "O at 1.89, 1.89 and 1.94 Å; nearest metal Ga at 2.39 Å", "from_the_defect_Å": 2.52, "in_the_perfect_film": "O at 1.82, 1.84, 1.85 and 1.86 Å; nearest metal Ga at 3.00 Å", "moved_from_there_Å": 0.81, "s_electrons_gained_in_r²SCAN": 0.12, "initial-state_shift_in_r²SCAN_eV": 0.27, "of_which_the_change_from_the_perfect_film_eV": -0.29, "shift_with_the_hole_eV": {"r²SCAN": -0.1, "LAK": -0.11, "HSE06": -0.11}}], "other_atoms_within_4_Å": {"columns": "the atom (and its neighbours), its distance from the defect in Å, its initial-state shift in r²SCAN, and the change in that from the perfect film, in eV", "rows": ["Ga 14 (4 O) 1.61 0.45 0.48", "O 96 (Ga3) 1.80 0.44 -0.57", "O 103 (Ga2Zn) 2.44 0.00 -0.13", "O 115 (GaZn3) 2.54 0.16 0.26", "Zn 68 (4 O) 2.59 -0.02 0.39", "Ga 33 (5 O, was 4 O) 2.64 0.28 -0.33", "O 146 (InGa2) 2.70 0.44 0.07", "O 91 (InGa2) 2.76 0.12 -0.34", "O 90 (Ga3) 3.07 0.53 -0.20", "Ga 24 (4 O) 3.27 0.16 -0.10", "O 153 (In2Ga) 3.34 -0.45 0.10", "O 119 (GaZn2) 3.39 -0.30 -0.04", "O 105 (InGa3, was InGa2) 3.40 0.18 -0.31", "In 4 (6 O) 3.65 0.11 -0.16", "Ga 16 (4 O) 3.66 -0.11 -0.38", "O 121 (InGaZn2) 3.69 0.15 -0.14", "Zn 50 (5 O, was 4 O) 3.82 0.10 -0.16", "Ga 13 (4 O) 3.89 0.24 0.23", "Ga 12 (4 O) 3.98 -0.12 -0.17"]}, "initial-state_shifts_in_r²SCAN_of_the_cell's_95_O": {"mean_change_from_the_perfect_film_of_the_11_within_4_Å_eV": -0.05, "greatest_eV": {"here": 0.97, "at_the_same_sites_in_the_perfect_film": 1.01}, "number_over_+0.8_eV": {"here": 1, "at_the_same_sites_in_the_perfect_film": 2}}, "mean_seconds_for_one_hole_on_16_vCPUs,_with_the_last_two_starting_from_r²SCAN's_orbitals": {"the start in PBEsol": 281, "r²SCAN": 442, "LAK": 450, "HSE06": 3147}, "run_times": ["r²SCAN ground state, with core levels and field gradients, in VASP, 2 runs (167 to 168 atoms): 621 to 898 s each on 16 vCPUs (Intel Xeon).", "single points with a core hole in r²SCAN, then LAK, then HSE06, in VASP, 2 runs (167 atoms): 3,461 to 5,183 s each on 16 vCPUs (AMD EPYC).", "LAK ground state, with core levels and field gradients, in VASP (167 atoms): 774 s on 16 vCPUs (AMD EPYC).", "HSE06 ground state, with core levels and field gradients, in VASP (167 atoms): 2,241 s on 16 vCPUs (AMD EPYC)."]}